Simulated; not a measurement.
{"formula": "Ca4Pt3Au", "space_group": "Pmm2", "property": "relaxed structure and formation energy", "method": {"name": "r²SCAN", "program": "our DFT code", "known_error": "On alloys and other crystals with few anions or none in our tests, it missed measured formation enthalpies by 0.05 eV per atom and volumes by 1.5% on average. Its competing phases and elements may have used any of our builds. Put on one zero, their energies agreed within 0.13 meV per atom in nine of ten, but about one magnetic run in fifty ended in another state."}, "notes": ["The values with spin–orbit coupling rest on a further run, with no atom moved. All the others leave it out. In our tests on six compounds, our DFT code and VASP differed by 0.01 eV per atom on average in the coupling's effect on the formation energy.", "The hull is built from a list of measured and predicted phases of these elements, in the same method. Most of those were relaxed by a learned potential and then loosely by DFT, which in a few left the potential's cell as it was.", "In our tests the cohesive energies of 22 transition metals missed by 0.4 eV per atom on average, and a compound carries its elements' errors in proportion.", "The states at the Fermi level are averaged over about 0.1 eV.", "A label such as Ca1 counts that element's sites, in the structure's order.", "The formation energy is relative to fcc Ca, fcc Pt and fcc Au."], "values": {"formation_energy_eV_per_atom": -0.942, "energy_above_hull_meV_per_atom": 10, "cohesive_energy_eV_per_atom": 4.54, "band_gap_eV": 0.0, "states_at_fermi_level_per_eV_per_atom": 0.27, "unenhanced_sommerfeld_coefficient_mJ_per_K2_per_mol_of_atoms": 0.63, "density_g_per_cm3": 8.39, "volume_Å3_per_atom": 23.31, "magnetic_order": "none", "formation_energy_with_spin_orbit_eV_per_atom": -0.895, "band_gap_with_spin_orbit_eV": 0.0, "states_at_fermi_level_with_spin_orbit_per_eV_per_atom": 0.29, "dimensions_of_bonding": 3, "is_polar": true, "nearest_neighbours_Å": {"Pt–Au": 2.78, "Pt–Pt": 2.78, "Ca–Pt": 2.93}, "neighbours": {"Ca1": "3 Pt (1 at 2.96 and 2 at 3.11 Å), 4 Au at 3.04 Å and 8 Ca (4 at 3.80, 2 at 3.85 and 2 at 3.94 Å)", "Ca2": "5 Pt (1 at 2.93 and 4 at 3.05 Å), 2 Au at 3.15 Å and 4 Ca at 3.73 Å", "Ca3": "7 Pt (4 at 3.02, 1 at 3.04 and 2 at 3.07 Å) and 6 Ca (2 at 3.65 and 4 at 3.73 Å)", "Ca4": "6 Pt (2 at 3.00 and 4 at 3.01 Å), 1 Au at 3.10 Å and 6 Ca (2 at 3.65 and 4 at 3.80 Å)", "Pt1 and Pt2": "2 Pt at 2.78 Å and 7 Ca at 2.93 to 3.07 Å", "Pt3": "2 Au at 2.78 Å and 7 Ca (1 at 3.04, 4 at 3.05 and 2 at 3.11 Å)", "Au": "2 Pt at 2.78 Å and 7 Ca (4 at 3.04, 1 at 3.10 and 2 at 3.15 Å)"}, "shortest_distances_of_other_pairs_Å": {"Au–Au": 3.94}, "lowest_mixture_of_other_formulas": [{"formula": "CaPt", "space_group": "P6_3/mmc", "share_of_atoms": 0.5, "formation_energy_eV_per_atom": -0.971, "structure_is_by_analogy": true}, {"formula": "Ca2PtAu", "space_group": "P2_1/m", "share_of_atoms": 0.5, "formation_energy_eV_per_atom": -0.933, "structure_is_from": "Alexandria"}], "energy_above_that_mixture_meV_per_atom": 10}, "structure": {"cell": {"a": 3.945, "b": 4.398, "c": 10.749}, "sites": [["Ca", "1a", 0, 0, 0], ["Ca", "1b", 0, 0.5, 0.2944], ["Ca", "1c", 0.5, 0, 0.5062], ["Ca", "1d", 0.5, 0.5, 0.7771], ["Pt", "1a", 0, 0, 0.7246], ["Pt", "1b", 0, 0.5, 0.5668], ["Pt", "1c", 0.5, 0, 0.2232], ["Au", "1d", 0.5, 0.5, 0.0656]], "relaxed_in": "r²SCAN", "before_relaxation": {"source": "a guess, made by putting other elements into a known structure and scaling its cell", "space_group": "Pmm2", "cell": {"a": 3.978, "b": 4.337, "c": 10.858}, "sites": [["Ca", "1a", 0, 0, 0], ["Ca", "1b", 0, 0.5, 0.2865], ["Ca", "1c", 0.5, 0, 0.5026], ["Ca", "1d", 0.5, 0.5, 0.7779], ["Pt", "1a", 0, 0, 0.7226], ["Pt", "1b", 0, 0.5, 0.5626], ["Pt", "1c", 0.5, 0, 0.207], ["Au", "1d", 0.5, 0.5, 0.076]]}}, "notes_on_the_results": {"notes": ["DFT reaches this structure both by itself and after a learned potential has taken the relaxation's first steps. No distortion of lower symmetry was looked for, except any that an order of spins or orbitals brings, so the crystal may be unstable against one.", "Another structure of this formula, one from Alexandria in space group P4/mmm, lies 23 meV per atom above the crystal.", "No lower state came from starting with parallel spins."]}, "run_times": {"relaxation_and_ground_state": ["The learned potential PET-MAD, first guess at the structure, which DFT may not use (8 atoms): 15 s on 4 vCPUs (Intel Xeon).", "Our DFT code, r²SCAN single point, 6 runs (8 atoms): from 18 s (168 k-points, light settings) to 48 s (504 k-points) on 4 vCPUs (Intel Xeon), summing to 3.4 min.", "Our DFT code, r²SCAN relaxation (8 atoms, 210 k-points, 6 steps): 8 s on 16 vCPUs (AMD EPYC).", "Our DFT code, r²SCAN relaxation (8 atoms, 80 k-points, 5 steps): 32 s on 4 vCPUs (Intel Xeon).", "Our DFT code, r²SCAN single point with band energies (8 atoms, 240 k-points, bands at 224 k-points): 9 s on 16 vCPUs (AMD EPYC).", "Our DFT code, r²SCAN single point with density of states (8 atoms, 120 k-points, 960-point k-mesh for the density of states): 9 s on 16 vCPUs (AMD EPYC).", "Our DFT code, r²SCAN+SOC single point with density of states (8 atoms, 120 k-points, 960-point k-mesh for the density of states): 25 s on 16 vCPUs (AMD EPYC).", "Together these used 30 vCPU-minutes."]}}